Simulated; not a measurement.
{"formula": "Li2ZrF6", "space_group": "C2/c", "property": "Seebeck coefficient against doping and temperature", "of": {"carriers": "electrons"}, "method": {"name": "Boltzmann equation at a constant relaxation time, on r²SCAN's bands with spin–orbit coupling", "program": "The DFT code and BoltzTraP2 26.3.1", "known_error": "In our only tests with gaps over 1 eV in r²SCAN, on three oxides and TiCoSb, whose gaps reach 2.2 eV, it fell short of all 14 measured coefficients, typically by a third."}, "notes": ["BoltzTraP2 interpolated the bands from 76 k-points that symmetry leaves distinct, and misses further points near the edges by about 1 meV.", "Each mass is that of one parabolic band with as many electrons and the same conductivity or Seebeck coefficient.", "The values without an axis are for grains of all orientations side by side. In so low a symmetry the axes are the conductivity's principal ones, which are found anew at each doping and temperature.", "While one sign of carrier conducts, the coefficient depends on how the relaxation time changes with energy, and not on its length. The second set of values has scattering in proportion to the density of states, which in doped crystals missed measurements by more, nearly always falling short, and sometimes had the wrong sign.", "Doping only moves the Fermi level in the static crystal's bands, which is crude at 10²¹ per cm³. Phonon drag and polarons are left out, and whether the crystal can be so doped or so heated isn't calculated.", "The remaining notes are on the crystal's structure and ground state.", "The gap of a halide in r²SCAN is typically 25 to 35% too narrow, by our tests."], "caution": "Some of these results are doubtful; see the notes after them.", "structure": {"cell": {"a": 10.033, "b": 7.813, "c": 5.101, "beta": 113.93}, "sites": [["Li", "8f", 0.2145, 0.0815, 0.4064], ["Zr", "4e", 0, 0.6823, 0.25], ["F", "8f", 0.1222, 0.4507, 0.1482], ["F", "8f", 0.1276, 0.124, 0.0024], ["F", "8f", 0.1267, 0.2413, 0.5503]], "relaxed_in": "r²SCAN", "starting_structure": "a calculated one from the Materials Project"}, "values": {"net_doping_per_cm3": [1e+18, 1e+19, 1e+20, 1e+21], "seebeck_coefficient_microvolt_per_K": {"300 K": [-783, -585, -386, -187], "600 K": [-814, -616, -417, -215], "900 K": [-829, -631, -432, -231]}, "seebeck_coefficient_with_scattering_by_density_of_states_microvolt_per_K": {"300 K": [-761, -563, -365, -172], "600 K": [-811, -613, -414, -215], "900 K": [-831, -632, -434, -233]}, "seebeck_coefficient_by_axis_microvolt_per_K": {"best conducting": {"300 K": [-766, -568, -369, -171], "600 K": [-802, -604, -405, -203], "900 K": [-818, -619, -420, -218]}, "second": {"300 K": [-801, -603, -404, -202], "600 K": [-820, -622, -423, -220], "900 K": [-829, -631, -432, -229]}, "third": {"300 K": [-800, -602, -403, -201], "600 K": [-829, -630, -431, -230], "900 K": [-847, -649, -450, -250]}}, "conductivity_over_relaxation_time_1e18_per_ohm_m_s": {"300 K": [0.0024, 0.024, 0.24, 2.3], "600 K": [0.0017, 0.017, 0.17, 1.6], "900 K": [0.0013, 0.013, 0.13, 1.2]}, "conductivity_over_relaxation_time_by_axis_1e18_per_ohm_m_s": {"best conducting": {"300 K": [0.0037, 0.037, 0.36, 3.3], "600 K": [0.0023, 0.023, 0.23, 2.1], "900 K": [0.0016, 0.016, 0.16, 1.5]}, "second": {"300 K": [0.0019, 0.019, 0.19, 1.9], "600 K": [0.0015, 0.015, 0.15, 1.4], "900 K": [0.0011, 0.011, 0.11, 1.1]}, "third": {"300 K": [0.0017, 0.017, 0.17, 1.7], "600 K": [0.0014, 0.014, 0.14, 1.3], "900 K": [0.0011, 0.011, 0.11, 1.1]}}, "fermi_level_above_the_conduction_band_bottom_eV": {"300 K": [-0.19, -0.12, -0.06, 0.0], "600 K": [-0.41, -0.29, -0.17, -0.05], "900 K": [-0.65, -0.47, -0.29, -0.11]}, "conductivity_mass_in_electron_masses": {"300 K": [12, 12, 12, 12], "600 K": [16, 16, 16, 17], "900 K": [22, 22, 22, 23]}, "seebeck_mass_in_electron_masses": {"300 K": [9.4, 9.4, 9.4, 8.6], "600 K": [6.0, 6.0, 6.0, 5.5], "900 K": [4.5, 4.5, 4.5, 4.2]}, "highest_power_factor_over_relaxation_time_1e10_W_per_m_K2_s": {"300 K": 8.1, "600 K": 7.5, "900 K": 6.4}, "doping_at_that_power_factor_per_cm3": {"300 K": 1e+21, "600 K": 1e+21, "900 K": 1e+21}, "seebeck_coefficient_at_that_power_factor_microvolt_per_K": {"300 K": -187, "600 K": -215, "900 K": -231}, "gap_of_these_bands_eV": 6.38}, "ground_state": {"method": "r²SCAN", "program": "dft", "energy_above_hull_meV_per_atom": 37, "magnetic_order": "none"}, "notes_on_the_results": {"notes": ["The electrons are so heavy that they may hop rather than move in bands, which the calculation assumes.", "The bands have a gap of 6.38 eV, against a gap of 6.38 eV without spin–orbit coupling.", "Within 0.3 eV of their bottom, the conduction bands have minima at Γ (one valley) and at the zone-boundary point k = (0, 0, 0.5) (one valley, 0.17 eV higher). Here k is in the reciprocal axes of the conventional cell. Valleys with a barrier of under 15 meV between them count as one.", "The highest power factor is sought among the dopings of 10¹⁷ to 10²¹ per cm³ that give the coefficient the carriers' own sign, and leave the Fermi level within 0.5 eV of the gap. At 300, 600 and 900 K it is still rising at one of those limits.", "The remaining notes are on the crystal's structure and ground state.", "The crystal lies 37 meV per atom above another structure of this formula, a measured one (COD 8100295) in space group P2_1/c."]}, "run_times": {"this_property": ["r²SCAN+SOC single point with band energies, 2 runs (18 atoms, 60 k-points): 13 s (bands at 42 k-points) and 29 s (bands at 66 k-points) on 16 vCPUs (Intel Xeon).", "BoltzTraP2, band interpolation and Boltzmann transport (18 atoms, 19 bands, 76 irreducible k-points): 9 s on 4 vCPUs (AMD EPYC).", "BoltzTraP2, band interpolation and search for valleys (18 atoms, 19 bands, 76 irreducible k-points): 3 s on 4 vCPUs (AMD EPYC).", "Together these used 12 vCPU-minutes."]}}